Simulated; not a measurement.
{"formula": "C18H10Cl8CuF4N2S2", "space_group": "P-1", "property": "surface energy and band edges", "of": {"face": "(1 0 -1)", "termination": "H, with Cl at 0.28 Å beneath it as cut"}, "method": {"name": "r²SCAN+rVV10 on a slab, with HSE06 for the band edges that are marked so", "program": "dft", "known_error": "Magnets with a gap are untested, and on ten faces of other crystals ionisation energies were on average 0.8 eV too low in r²SCAN and 0.4 eV off in HSE06, and up to 1.7 and 1.1 too low."}, "notes": ["The slab was started in the crystal's magnetic order, and no other was tried at the face.", "Layers, chains or molecules can stay where the learned potential left them, with forces under the limit, so the outer atoms' moves are unsure.", "The moments are sizes, for each element's outermost atoms, however deep those lie. Each is within a sphere whose radius is about 0.4 of its atom's shortest bond, so a change in that bond at the face changes the value by that alone.", "The cut isn't flat, but goes round some atoms.", "The cut breaks no bond between nearest neighbours.", "The slab's atoms weren't shaken in DFT, so any distortion that orders the orbitals at the face may have been missed. In our tests with a U on six faces whose ions have a choice of orbitals, shaking lowered two surface energies, by 12 and 23%.", "The slab is bare and stoichiometric. A learned potential (PET-OMat) chose its cut and starting positions, from which r²SCAN+rVV10 relaxed it, with its middle held. A reconstruction may have been missed.", "The remaining notes are on the crystal's structure and ground state.", "r²SCAN binds monovalent Cu in halides too weakly against divalent Cu and the metal, by 0.3 to 0.5 eV for each Cu atom in our tests against measurement. So it makes the real CuCl, CuBr and CuI unstable, and halides with less Cu too stable.", "Without a U, the gap in r²SCAN+rVV10 of a compound with moments on an open d shell can be several times too narrow.", "r²SCAN+rVV10 can choose the wrong magnetic order, or give one to a crystal that really has none."], "caution": "The crystal's structure or ground state is in some doubt; see the notes after the results.", "values": {"surface_energy_J_per_m2": 0.14, "ionisation_energy_eV": 5.56, "electron_affinity_eV": 4.14, "ionisation_energy_hse06_eV": 6.49, "electron_affinity_hse06_eV": 3.25, "gap_at_face_eV": 1.42, "tensile_surface_stress_averaged_over_directions_N_per_m": 0.0, "outer_atoms_move_out_from_slab_middle_A": {"H": 0.3}, "moment_within_spheres_of_topmost_atoms_μB": {"Cu": 0.58}, "their_moment_within_spheres_in_the_crystal_μB": {"Cu": 0.58}}, "structure": {"cell": {"a": 7.287, "b": 8.85, "c": 10.854, "alpha": 101.07, "beta": 107.68, "gamma": 102.72}, "sites": [["N", "2i", 0.0659, 0.7957, 0.9539], ["H", "2i", 0.1622, 0.5871, 0.2374], ["H", "2i", 0.1344, 0.9474, 0.6443], ["H", "2i", 0.1859, 0.3965, 0.86], ["H", "2i", 0.3672, 0.8992, 0.0727], ["H", "2i", 0.4589, 0.6477, 0.0202], ["Cu", "1a", 0, 0, 0], ["C", "2i", 0.0412, 0.4823, 0.1684], ["C", "2i", 0.0795, 0.3363, 0.1317], ["C", "2i", 0.1536, 0.5098, 0.8861], ["C", "2i", 0.2043, 0.8739, 0.5925], ["C", "2i", 0.2547, 0.788, 1.0064], ["C", "2i", 0.3041, 0.647, 0.9756], ["C", "2i", 0.3603, 0.3491, 0.4546], ["C", "2i", 0.4112, 0.4205, 0.3609], ["C", "2i", 0.4476, 0.4272, 0.5912], ["S", "2i", 0.3236, 0.3117, 0.1894], ["Cl", "2i", 0.089, 0.8422, 0.4169], ["Cl", "2i", 0.166, 0.1001, 0.8736], ["Cl", "2i", 0.1654, 0.6882, 0.6344], ["Cl", "2i", 0.4643, 0.9772, 0.6491], ["F", "2i", 0.228, 0.2034, 0.4139], ["F", "2i", 0.3933, 0.3546, 0.6768]], "relaxed_in": "r²SCAN+rVV10", "starting_structure": "a measured one from the Crystallography Open Database", "slab": {"atoms": 135, "thickness_A": 20.3, "surface_cell": {"a": 8.85, "b": 11.08, "gamma": 109.4}}}, "ground_state": {"method": "r²SCAN+rVV10", "program": "dft", "energy_above_hull_meV_per_atom": 282, "magnetic_order": "ferromagnetic", "kind_of_order_is_decided_in_this_method": false}, "notes_on_the_results": {"notes": ["The remaining notes are on the crystal's structure and ground state.", "Its volume ends 6% smaller than in the measured structure from which it began. The calculation leaves out thermal and zero-point expansion.", "The magnetic order is undecided, since the lowest states are too close to rank with confidence. The spins lie 7.3 Å or more apart and hardly couple, so they would be paramagnetic at all but the lowest temperatures.", "The gap depends on the order: in r²SCAN+rVV10 and on the same k-points, another state, with opposed spins and no net moment, has a gap that is 0.08 eV wider."]}, "run_times": {"this_property": ["The learned potential PET-OMat, first guess at the structure, which DFT may not use (45 atoms): 25 s on 4 vCPUs (AMD EPYC).", "The learned potential PET-OMat, screening and relaxations of candidate slabs, 4 runs: from 2.2 min (at most 96 atoms, 1 face) to 18 min (at most 96 atoms, 8 faces) on 16 vCPUs, summing to 41 min.", "r²SCAN+rVV10 relaxation in a fixed cell, 6 runs (spin-polarised, cell with vacuum): from 3.4 min (135 atoms, 6 k-points, 8 steps) to 16 min (135 atoms, 12 k-points, 14 steps) on 16 vCPUs (Intel Xeon), summing to 40 min.", "r²SCAN+rVV10 single point, 14 runs (spin-polarised): from 23 s (45 atoms, 24 k-points) to 4.8 min (135 atoms, 16 k-points, cell with vacuum) on 16 vCPUs, summing to 23 min.", "r²SCAN+rVV10 single point with band energies, 4 runs (spin-polarised): from 17 s (45 atoms, 12 k-points, bands at 1 k-point) to 13 min (135 atoms, 16 k-points, bands at 20 k-points, cell with vacuum) on 16 vCPUs (Intel Xeon), summing to 23 min.", "HSE06 single point with band energies (45 atoms, 12 k-points, bands at 3 k-points, spin-polarised): 55 s on 32 vCPUs (Intel Xeon).", "HSE06 single point, 3 runs (90 atoms, spin-polarised, cell with vacuum): from 5.3 min (4 k-points) to 9.9 min (6 k-points) on 16 vCPUs (Intel Xeon), summing to 22 min.", "Together these used 40 vCPU-hours.", "These runs were for 3 cuts of its faces together."]}}